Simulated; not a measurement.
{"formula": "NiV2O6·4H2O", "space_group": "C2/c", "property": "band gap", "method": {"name": "HSE06, without phonons or spin–orbit coupling", "program": "dft", "known_error": "In our tests on 44 magnetic insulators of 3d metals, HSE06 missed the measured gap, mostly an edge of absorption, by 0.7 eV on average, and was usually too wide."}, "notes": ["HSE06's band edges were sought on its k-mesh, at points where the ground state's bands lie at or near their edges, and where its own levels pointed to a narrower gap. So a place that symmetry doesn't fix is usually taken from those bands, and is only rough.", "Excitations within a partly filled d shell can absorb light far below this gap.", "Coordinates of k are in the reciprocal axes of the conventional cell.", "The remaining notes are on the crystal's structure and ground state.", "r²SCAN+U can choose the wrong magnetic order, or give one to a crystal that really has none."], "caution": "The crystal's structure or ground state is in some doubt; see the notes after the results.", "structure": {"cell": {"a": 13.422, "b": 9.599, "c": 6.849, "beta": 112.04}, "sites": [["Ni", "4c", 0.25, 0.25, 0], ["V", "8f", 0.1046, 0.0315, 0.1941], ["O", "8f", 0.059, 0.0477, 0.4257], ["O", "8f", 0.1153, 0.3337, 0.7884], ["O", "8f", 0.1269, 0.3954, 0.4157], ["O", "8f", 0.1563, 0.1833, 0.1704], ["O", "8f", 0.2083, 0.0714, 0.8234], ["H", "8f", 0.1018, 0.4296, 0.8197], ["H", "8f", 0.1131, 0.3376, 0.6433], ["H", "8f", 0.1345, 0.326, 0.3177], ["H", "8f", 0.199, 0.43, 0.4939]], "relaxed_in": "r²SCAN+U (U = 2.4 eV on Ni and 1 eV on V)", "starting_structure": "a calculated one from the Materials Project"}, "values": {"band_gap_eV": 3.99, "gap_type": "indirect, but nearly direct", "valence_top_at": "near k = (0, 0, 0.33)", "conduction_bottom_at": "zone-boundary point k = (0.5, 0.5, 0)", "least_direct_gap_eV": 4.01, "least_direct_gap_at": "near k = (0.08, 0.44, 0.07)", "sizes_of_the_largest_moments_within_atomic_spheres_μB": {"Ni": 1.72}}, "ground_state": {"method": "r²SCAN+U", "program": "dft", "energy_above_hull_meV_per_atom": 15, "band_gap_eV": 2.83, "magnetic_order": "antiferromagnetic", "kind_of_order_is_decided_in_this_method": false}, "notes_on_the_results": {"notes": ["The remaining notes are on the crystal's structure and ground state.", "The magnetic order is undecided, since the lowest states are too close to rank with confidence.", "The gap depends on the order: in r²SCAN+U and on the same k-points, another state, with a net moment of 2.0 μB per formula unit, has a gap that is 0.10 eV narrower."]}, "run_times": {"this_property": ["HSE06 single point with band energies (42 atoms, 3×3×3 k-mesh, bands at 7 k-points, spin-polarised): 2.2 min on 16 vCPUs (AMD EPYC)."]}}